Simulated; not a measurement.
{"formula": "Zn(N3)2", "space_group": "C2", "property": "large polarons", "method": {"name": "r²SCAN, by Fröhlich's model and Feynman's solution of it, from the band masses, the Born charges and the vibrations at Γ", "program": "dft", "known_error": "In our tests on six simple semiconductors and halides, the electrons' coupling lay within 20% of the value that follows from measurements in five (listed by Devreese, arXiv:cond-mat/0004497) and was half of it in CuCl (whose measured phonon we took from memory), and holes, edges of d or f bands and compounds of Pb, Bi or Po weren't tested."}, "notes": ["Masses are in electron masses, at the polar phonons' energy from each band edge, and α is the Fröhlich coupling. The model leaves out short-range forces, which can trap a carrier whatever its α.", "Here k is in the reciprocal vectors of the cell that is given.", "The remaining notes are on the crystal's structure and ground state.", "r²SCAN makes azides too stable beside N₂. So an azide can seem stable though the real one would release energy by giving off N₂.", "The gap in r²SCAN is typically 20 to 30% too narrow, by our tests."], "caution": "Some of these results are doubtful; see the notes after them.", "values": {"electron_frohlich_coupling": null, "electron_polaron_binding_meV": null, "electron_polaron_mass_m_e": null, "hole_frohlich_coupling": 4.73, "hole_polaron_binding_meV": 163, "hole_polaron_mass_m_e": 6.4, "mean_longitudinal_polar_phonon_meV": 33}, "structure": {"cell": {"a": 10.97, "b": 5.635, "c": 7.185, "beta": 117.37}, "sites": [["Zn", "4c", 0.1412, 0, 0.931], ["N", "2a", 0, 0.4399, 0], ["N", "2a", 0, 0.641, 0], ["N", "2a", 0, 0.8579, 0], ["N", "2b", 0, 0.1806, 0.5], ["N", "4c", 0.0848, 0.1899, 0.6738], ["N", "4c", 0.1555, 0.6727, 0.4965], ["N", "4c", 0.1875, 0.6871, 0.6706], ["N", "4c", 0.2191, 0.7072, 0.856]], "relaxed_in": "r²SCAN", "starting_structure": "a calculated one from the Materials Cloud three-dimensional crystals database, as copied in the data set Massive Atomic Diversity"}, "ground_state": {"method": "r²SCAN", "program": "dft", "energy_above_hull_meV_per_atom": 415, "magnetic_order": "none"}, "notes_on_the_results": {"notes": ["ε∞ is 2.92 and ε₀ is 4.97, and 1/ε∞ − 1/ε₀, as a mean over directions, is 0.144. The longitudinal polar modes that screen most lie between 9 and 163 meV. One mean stands for them only roughly.", "Electrons, at Γ: the conductivity mass is 1.5, and α uses ⟨√m⟩² = 1.8. Summed over the polar modes, α is 4.58, and with a mean phonon of 32 meV the length √(ħ/2mω) is 8.2 Å. The polaron is bound by 156 meV, and its mass is 6.5. With the band's anisotropy, the coupling is taken to add to the polaron's mass as α = 5.23 would in a round band. By direction and band, the masses run from about 0.82 to 7.6 or more, so one mass stands for them only roughly. None of these numbers for the electrons counts as a value, since in r²SCAN another valley at the zone-boundary point k = (1, 0, 0), or a flat stretch of the band, lies within 0.05 eV of their edge, and the model leaves that out.", "Holes, at the zone-boundary point k = (1, 0, 0): the conductivity mass is 1.8, and α uses ⟨√m⟩² = 1.9. Summed over the polar modes, α is 4.73, and with a mean phonon of 32 meV the length √(ħ/2mω) is 7.8 Å. The polaron is bound by 163 meV, and its mass is 6.4. By direction and band, the masses run from about 1.3 to 4.4 or more, so one mass stands for them only roughly."]}, "run_times": {"this_property": ["r²SCAN DFPT Γ-point phonons, permittivity and Born charges with their ground state (14 atoms, 48 k-points, further k-points of its own for the field's response): 36 s on 16 vCPUs (AMD EPYC).", "r²SCAN single point with band energies, 2 runs (14 atoms, 48 k-points, bands at 105 k-points): 9 to 10 s each on 16 vCPUs (AMD EPYC).", "r²SCAN single point with band energies, 3 runs (14 atoms, 48 k-points): from 5 s (bands at 5 k-points) to 12 s (bands at 24 k-points) on 4 vCPUs (AMD EPYC), summing to 27 s.", "Together these used 16 vCPU-minutes."]}}